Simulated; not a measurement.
{"formula": "Nd2WO6", "space_group": "P2_12_12_1", "property": "elastic stiffness", "method": {"name": "r²SCAN, from the stresses under strains of about 1% with the atoms relaxed, at 0 K", "program": "our DFT code", "known_error": "In our tests of r²SCAN on semiconductors and insulators without moments, the bulk modulus was typically 6% from the measured one (167 crystals), and the shear modulus 4%, mostly too high (57)."}, "notes": ["The constants are the independent ones, in Voigt's notation, with x along a and y in the plane of a and b.", "The first three moduli are a polycrystal's, as Hill's means of Reuss's and Voigt's bounds, and they give the sound speeds and the Debye temperature. The hydrostatic bulk modulus is a single crystal's, in the limit of zero pressure. The minimum conductivity is Cahill's estimate of what vibrations alone would carry in the same solid fully disordered, at high temperature, and isn't the crystal's.", "An elastically stable crystal can still have unstable vibrations.", "With 4f held in the core, any softening from those electrons' order or their response to a strain is left out. In our tests on 19 such crystals of trivalent lanthanides, eight of them elements, the bulk modulus was typically 4% from the measured one.", "The values leave out spin–orbit coupling.", "The remaining notes are on the crystal's structure and ground state.", "Nd is calculated as trivalent, with its 4f electrons held in the core, so their moment and levels are left out. Its PAW file is pslibrary's, regenerated with an added f projector that was set by agreement with VASP.", "The gap in r²SCAN is usually too narrow, but the 4f levels that are left out, above all Pr's and Tb's, can really lie inside a wide gap, and make the real one narrower still.", "The ground state's values with spin–orbit coupling are our DFT code's without it, plus the changes that VASP finds in r²SCAN, since our DFT code can't add it with our PAW files that hold 4f electrons in the core."], "values": {"bulk_modulus_GPa": 133, "shear_modulus_GPa": 56.6, "young_modulus_GPa": 149, "poisson_ratio": 0.31, "elastically_stable": true, "elastic_constants_GPa": {"C11": 214, "C12": 95.0, "C13": 106, "C22": 206, "C23": 86.9, "C33": 200, "C44": 51.4, "C55": 57.2, "C66": 65.3}, "density_g_per_cm3": 7.36, "hydrostatic_bulk_modulus_GPa": 133, "bulk_modulus_bounds_GPa": [133, 133], "shear_modulus_bounds_GPa": [56.3, 56.9], "universal_anisotropy_index": 0.05, "bulk_over_shear_modulus": 2.34, "young_moduli_along_x_y_z_GPa": [143, 153, 138], "linear_compressibilities_along_x_y_z_per_TPa": [2.13, 2.74, 2.67], "longitudinal_sound_speed_km_per_s": 5.32, "transverse_sound_speed_km_per_s": 2.77, "mean_sound_speed_km_per_s": 3.1, "debye_temperature_K": 381, "minimum_lattice_thermal_conductivity_W_per_m_K": 1.0}, "measured": ["Measured on Nd2WO6 (monoclinic, scheelite-related, C2/c): density 7.55 g/cm³ (single crystal, X-ray density, X-ray diffraction)."], "structure": {"cell": {"a": 5.394, "b": 9.315, "c": 10.202}, "sites": [["Nd", "4a", 0.0253, 0.104, 0.4626], ["Nd", "4a", 0.0301, 0.2191, 0.8693], ["W", "4a", 0.0423, 0.4957, 0.3513], ["O", "4a", 0.066, 0.8505, 0.0244], ["O", "4a", 0.1708, 0.9504, 0.2848], ["O", "4a", 0.1842, 0.636, 0.241], ["O", "4a", 0.1939, 0.6355, 0.8219], ["O", "4a", 0.2195, 0.1098, 0.0642], ["O", "4a", 0.2476, 0.4102, 0.9897]], "relaxed_in": "r²SCAN", "starting_structure": "a calculated one from the Materials Project"}, "ground_state": {"method": "r²SCAN", "program": "our DFT code", "energy_above_hull_meV_per_atom": 0, "magnetic_order_without_4f_moments": "none"}, "run_times": {"this_property": ["Our DFT code, r²SCAN relaxation in a fixed cell for the elastic constants, 7 runs (36 atoms, 54 k-points): from 33 s (1 step) to 2.2 min (6 steps) on 16 vCPUs (AMD EPYC), summing to 8.9 min."]}}